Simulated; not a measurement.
{"material": "amorphous Nd₀.₈Ti₀.₂O₁.₆ on Si", "family": "amorphous insulators on silicon, germanium and other cubic channels", "design": {"channel": "Si", "host": "Nd", "guest": "Ti", "share": 0.2, "nitrogen": 0}, "what": "one cell of amorphous Nd₀.₈Ti₀.₂O₁.₆", "formula": "Nd28Ti7O56", "method": "Quenched from the melt with the learned potential PET-MAD, which also gave the vibrations, and relaxed with its cell in r²SCAN (our DFT code). The gap with vibrations is from one snapshot, so its difference from the gap at rest is noisy. A gap is at Γ. It passes over one filled level for every 20 anions, and up to as many empty ones that are spread over fewer than ten atoms. The optical permittivity is from r²SCAN in VASP.", "check_against_measurements": {"summary": "This method failed its check, against internal photoemission from one group on 12 channels and photoemission from seven groups on silicon. Between channels, a change in the insulator's conduction edge over the channel's valence edge was 0.68 eV off (root mean square), where 0.5 was allowed and predicting no change gives 0.70. A change of insulator was 0.69 eV off for electrons, against 0.64, and 0.87 for holes, against 0.92. Without silica, both were about twice as far off as predicting no change. Against internal photoemission, the conduction edges of insulators other than silica lay 0.5 eV too low on silicon, on average, and 0.5 eV too high on germanium. Barriers for holes were 0.7 eV too high on average, and Al₂O₃'s and HfO₂'s on silicon 0.9 to 2.3 eV too high. Nine of the alloy channels weren't compared, SiGe among them. The channel's gap, which the barrier for electrons subtracts, is unchecked, as are the density, the permittivity and the bonds.", "properties": {}}, "known_limit": "Where our DFT code holds a lanthanide's 4f shell in the core, it uses pslibrary's PAW files with an added f projector. That projector was set by agreement with VASP, so a repeat in VASP isn't wholly independent.", "caveats": ["The learned potential treated Nd as La. DFT has Nd with its 4f shell in the core, so the edges leave out any 4f levels.", "By our own rule, a cell is partly crystallised if its cations' strongest Bragg peak is over half a perfect crystal's. Glassy ones have 0.15 to 0.4 of it, and some lie between.", "The hybrid's gaps of these glasses can miss those of real films by about 2 eV either way. Silica's is 9.9 eV against a measured 8.9 (Afanas'ev and Stesmans, 2000)."], "quench_ps": 13.8, "partly_crystallised": false, "density_g_cm3": 6.312, "optical_permittivity_zz": 4.309, "gap_ev": {"r2scan": 3.888, "hse06": 4.846, "dielectric_dependent_pbe0": 5.437, "dielectric_dependent_pbe0_with_vibrations": 5.42}, "cations": {"Nd": {"anions_around": 6.75, "median_bond_angstrom": 2.425}, "Ti": {"anions_around": 5.0, "median_bond_angstrom": 1.91}}, "largest_force_left_ev_angstrom": 0.035, "structure_from_learned_potential": {"lattice_angstrom": [[11.405, 0.0, 0.0], [0.0, 11.405, 0.0], [0.0, 0.0, 11.405]], "sites_fractional": [["Nd", 0.3523, 0.9915, 0.3397], ["Nd", 0.0854, 0.5013, 0.9731], ["O", 0.1075, 0.4493, 0.1812], ["O", 0.1898, 0.2048, 0.6524], ["Nd", 0.2896, 0.8291, 0.5983], ["O", 0.9993, 0.9878, 0.8465], ["Ti", 0.4196, 0.6594, 0.8593], ["O", 0.3534, 0.7891, 0.9244], ["Nd", 0.8528, 0.9342, 0.9968], ["Ti", 0.6814, 0.8338, 0.1905], ["O", 0.9325, 0.0697, 0.1344], ["O", 0.0643, 0.2877, 0.9917], ["Nd", 0.3061, 0.5422, 0.4388], ["Ti", 0.4826, 0.7292, 0.331], ["O", 0.7929, 0.3125, 0.1378], ["O", 0.3327, 0.4366, 0.0584], ["O", 0.7678, 0.7557, 0.0717], ["Nd", 0.0194, 0.4951, 0.3561], ["O", 0.6884, 0.4394, 0.5348], ["O", 0.5345, 0.0428, 0.8216], ["Ti", 0.0852, 0.0185, 0.1503], ["O", 0.5656, 0.4213, 0.1218], ["O", 0.2657, 0.9782, 0.7884], ["O", 0.1288, 0.9305, 0.281], ["O", 0.5722, 0.6403, 0.895], ["O", 0.3921, 0.3869, 0.3015], ["O", 0.1945, 0.6206, 0.6242], ["O", 0.7794, 0.85, 0.536], ["O", 0.4147, 0.4246, 0.5631], ["O", 0.3832, 0.6218, 0.2398], ["Nd", 0.6557, 0.9992, 0.4503], ["Nd", 0.7431, 0.5379, 0.1462], ["Ti", 0.0411, 0.6635, 0.6462], ["Nd", 0.5664, 0.5035, 0.6886], ["O", 0.0356, 0.3927, 0.7681], ["Nd", 0.8675, 0.374, 0.6343], ["O", 0.4346, 0.7086, 0.7088], ["O", 0.6571, 0.9716, 0.1037], ["O", 0.6868, 0.0462, 0.6483], ["Ti", 0.4268, 0.476, 0.1756], ["O", 0.6873, 0.1741, 0.3371], ["Nd", 0.1244, 0.1555, 0.8448], ["Nd", 0.1144, 0.178, 0.4732], ["O", 0.5469, 0.882, 0.3161], ["O", 0.1121, 0.1614, 0.2615], ["O", 0.8255, 0.1909, 0.759], ["O", 0.1018, 0.6821, 0.358], ["O", 0.4666, 0.1386, 0.457], ["Nd", 0.2148, 0.2768, 0.1345], ["Nd", 0.385, 0.1084, 0.6602], ["O", 0.6877, 0.6635, 0.6734], ["O", 0.0069, 0.6699, 0.8029], ["O", 0.9468, 0.048, 0.4715], ["O", 0.3152, 0.2441, 0.8419], ["O", 0.9318, 0.5798, 0.5632], ["O", 0.3737, 0.5031, 0.8251], ["O", 0.2441, 0.0096, 0.5088], ["Nd", 0.9779, 0.8549, 0.4014], ["O", 0.7501, 0.4476, 0.7948], ["O", 0.8322, 0.5608, 0.3157], ["Nd", 0.8854, 0.2045, 0.2868], ["Nd", 0.7386, 0.6497, 0.4754], ["Ti", 0.6537, 0.1536, 0.7738], ["Nd", 0.465, 0.3312, 0.9242], ["O", 0.1735, 0.4016, 0.4809], ["O", 0.3372, 0.7873, 0.3939], ["O", 0.3449, 0.903, 0.1571], ["O", 0.1916, 0.0747, 0.0394], ["O", 0.049, 0.8784, 0.0676], ["Nd", 0.7916, 0.6465, 0.8542], ["O", 0.05, 0.8187, 0.607], ["Nd", 0.2095, 0.749, 0.1893], ["O", 0.6136, 0.6843, 0.2347], ["Nd", 0.546, 0.3169, 0.4385], ["O", 0.783, 0.8629, 0.818], ["O", 0.9425, 0.3121, 0.447], ["O", 0.6629, 0.2163, 0.9334], ["O", 0.8829, 0.5174, 0.9953], ["Nd", 0.6247, 0.1798, 0.1344], ["Nd", 0.3885, 0.9923, 0.9822], ["Nd", 0.8512, 0.3169, 0.9352], ["Nd", 0.5999, 0.8514, 0.7179], ["O", 0.792, 0.8713, 0.2934], ["Nd", 0.1368, 0.8295, 0.8846], ["O", 0.1635, 0.6732, 0.0101], ["O", 0.5208, 0.6415, 0.4534], ["O", 0.4718, 0.9248, 0.5784], ["O", 0.5583, 0.2619, 0.7103], ["Nd", 0.2277, 0.4042, 0.6906], ["O", 0.4312, 0.1851, 0.0792], ["Nd", 0.8868, 0.9814, 0.6717]]}, "structure_after_r2scan": {"lattice_angstrom": [[11.072, 0.123, -0.046], [0.123, 11.031, -0.149], [-0.046, -0.149, 11.355]], "sites_fractional": [["Nd", 0.336, 0.0012, 0.3382], ["Nd", 0.095, 0.5199, 0.9587], ["O", 0.1097, 0.4685, 0.1653], ["O", 0.1781, 0.21, 0.6524], ["Nd", 0.2834, 0.8194, 0.5919], ["O", 0.9956, 0.9834, 0.8452], ["Ti", 0.4099, 0.6629, 0.8923], ["O", 0.4577, 0.8182, 0.9339], ["Nd", 0.8589, 0.9392, 0.999], ["Ti", 0.6791, 0.8552, 0.1883], ["O", 0.9601, 0.0796, 0.1275], ["O", 0.067, 0.3122, 0.9571], ["Nd", 0.2962, 0.5423, 0.4243], ["Ti", 0.4776, 0.7339, 0.3227], ["O", 0.8056, 0.3198, 0.1592], ["O", 0.3309, 0.4301, 0.0567], ["O", 0.7708, 0.7634, 0.073], ["Nd", 0.0066, 0.475, 0.3424], ["O", 0.6897, 0.435, 0.542], ["O", 0.5313, 0.0591, 0.8244], ["Ti", 0.1103, 0.9996, 0.1473], ["O", 0.5777, 0.4238, 0.1176], ["O", 0.2704, 0.9572, 0.7759], ["O", 0.0944, 0.9078, 0.2832], ["O", 0.5629, 0.5907, 0.9106], ["O", 0.4075, 0.3863, 0.3025], ["O", 0.2001, 0.6118, 0.6123], ["O", 0.7821, 0.8383, 0.5244], ["O", 0.411, 0.4343, 0.5629], ["O", 0.3789, 0.6236, 0.2283], ["Nd", 0.6373, 0.9896, 0.4626], ["Nd", 0.7523, 0.552, 0.1543], ["Ti", 0.0409, 0.6309, 0.6603], ["Nd", 0.557, 0.5063, 0.7052], ["O", 0.047, 0.465, 0.7356], ["Nd", 0.8685, 0.3735, 0.6355], ["O", 0.4124, 0.7024, 0.7359], ["O", 0.663, 0.992, 0.0976], ["O", 0.6873, 0.05, 0.652], ["Ti", 0.432, 0.4716, 0.172], ["O", 0.6704, 0.1662, 0.3435], ["Nd", 0.1152, 0.1511, 0.834], ["Nd", 0.1118, 0.1763, 0.4692], ["O", 0.5325, 0.8971, 0.3022], ["O", 0.1737, 0.1366, 0.266], ["O", 0.8445, 0.1962, 0.7642], ["O", 0.1129, 0.6551, 0.361], ["O", 0.457, 0.1341, 0.4696], ["Nd", 0.2072, 0.2744, 0.1188], ["Nd", 0.3797, 0.1019, 0.6615], ["O", 0.6743, 0.6713, 0.6884], ["O", 0.0034, 0.6802, 0.822], ["O", 0.9442, 0.0391, 0.4775], ["O", 0.3185, 0.2122, 0.8476], ["O", 0.9258, 0.5748, 0.558], ["O", 0.3666, 0.4842, 0.8224], ["O", 0.2395, 0.0067, 0.5134], ["Nd", 0.9651, 0.8179, 0.4088], ["O", 0.762, 0.4482, 0.7971], ["O", 0.8472, 0.6146, 0.3213], ["Nd", 0.8697, 0.144, 0.307], ["Nd", 0.7255, 0.6403, 0.492], ["Ti", 0.6593, 0.1613, 0.7765], ["Nd", 0.4636, 0.3282, 0.9214], ["O", 0.1685, 0.3907, 0.4582], ["O", 0.3245, 0.7917, 0.3798], ["O", 0.2871, 0.9207, 0.147], ["O", 0.1836, 0.0809, 0.0157], ["O", 0.0553, 0.8557, 0.0575], ["Nd", 0.7851, 0.6516, 0.8647], ["O", 0.0475, 0.8024, 0.62], ["Nd", 0.196, 0.7364, 0.1895], ["O", 0.6113, 0.6948, 0.2258], ["Nd", 0.5416, 0.3146, 0.4514], ["O", 0.7729, 0.8667, 0.8257], ["O", 0.9331, 0.2964, 0.4334], ["O", 0.6677, 0.2216, 0.9395], ["O", 0.889, 0.5275, 0.0025], ["Nd", 0.6251, 0.2014, 0.1433], ["Nd", 0.3844, 0.0148, 0.9768], ["Nd", 0.8503, 0.3255, 0.9514], ["Nd", 0.5716, 0.8536, 0.7543], ["O", 0.7901, 0.9119, 0.2902], ["Nd", 0.138, 0.8326, 0.8712], ["O", 0.2476, 0.6739, 0.9709], ["O", 0.5142, 0.6455, 0.4465], ["O", 0.4746, 0.9127, 0.5853], ["O", 0.557, 0.2737, 0.715], ["Nd", 0.2422, 0.4069, 0.6784], ["O", 0.4253, 0.1923, 0.0883], ["Nd", 0.8822, 0.9637, 0.6708]]}, "run_times": ["r²SCAN and HSE06 on the channel's crystal in our DFT code (8 atoms): 26 s on 16 vCPUs (Intel Xeon).", "melt, quench and vibrations of the glass with PET-MAD, 6 runs (91 atoms): 1,977 to 2,054 s each on 4 vCPUs (AMD EPYC).", "r²SCAN relaxation of the glass in our DFT code, 6 runs (91 atoms): 174 to 1,170 s each on 16 vCPUs (AMD EPYC, Intel Xeon).", "levels of the glass in our DFT code, once with HSE06 and twice with dielectric-dependent PBE0, 6 runs (91 atoms): 289 to 610 s each on 16 vCPUs (AMD EPYC, Intel Xeon).", "melt and quench of the insulator on the channel with PET-MAD, 10 runs (208 atoms): 510 to 1,373 s each on 16 vCPUs (AMD EPYC, Intel Xeon).", "r²SCAN relaxation of the stack in our DFT code, 10 runs (208 atoms): 212 to 313 s each on 16 vCPUs (AMD EPYC, Intel Xeon)."]}